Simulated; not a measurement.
{"formula": "LaInO3", "space_group": "Pnma", "property": "the band gap in LAK, TASK, mTASK or HLE17, semilocal stand-ins for a hybrid", "method": {"name": "a meta-GGA made for gaps, starting from the crystal as relaxed in r²SCAN", "program": "VASP 6.6.1", "settings": {"functional": "mTASK"}, "run_in": "mTASK", "in_general": "Each meta-GGA is self-consistent on the ground state's structure and magnetic order, without spin–orbit coupling. Against measured gaps, our mean signed errors for s–p semiconductors and for insulators over 4.5 eV were: TASK +0.1 and −0.5 eV, mTASK +0.4 and +0.5, LAK −0.2 and −2.4, HLE17 −0.3 and −1.7, and r²SCAN −0.6 and −2.5. All were low for oxides with empty d shells, and TASK averaged −0.7 in oxides and fluorides. VASP gives the levels, and our own scripts find the band edges. Any check in GPAW calls Libxc through a wrapper of our own for LAK and HLE17, and makes some of its PAW files afresh."}, "values": {"band_gap_in_mTASK_in_eV": 4.59, "excess_of_the_least_direct_gap_over_the_band_gap_in_mTASK_in_eV": 0}, "structure": {"cell": {"a": 5.95, "b": 8.251, "c": 5.735}, "sites": [["La", "4c", 0.0533, 0.25, 0.4845], ["In", "4a", 0, 0, 0], ["O", "4c", 0.4552, 0.25, 0.6129], ["O", "8d", 0.1983, 0.5597, 0.696]], "relaxed_in": "r²SCAN", "starting_structure": "a measured one from the Crystallography Open Database"}, "notes_on_the_results": {"notes": ["Band gap in mTASK, by VASP, on the structure that r²SCAN gave: 4.59 eV, direct, at Γ.", "Band gap in r²SCAN itself, by our DFT code in the ground state: 3.50 eV, direct, at Γ."]}, "run_times": {"this_calculation": ["VASP, mTASK ground state and band-edge search (20 atoms, 36 k-points): 77 min on 16 vCPUs (AMD EPYC)."]}}